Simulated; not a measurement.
{"formula": "Ca3Cu2O4F2", "space_group": "I4/mmm", "property": "altermagnetism and spin splitting", "method": {"name": "r²SCAN+U (U = 3 eV on Cu)", "program": "dft", "known_error": "Its classing of a given order agreed with a second analysis for all 137 antiferromagnets in our tests, so it is as sure as the calculated order and structure."}, "notes": ["The remaining notes are on the crystal's structure and ground state.", "In our tests on ten oxides and oxychlorides of divalent Cu, the gap in r²SCAN with a U missed measured ones by 0.4 eV on average, and was from 1.0 too narrow to 0.4 too wide.", "r²SCAN+U can choose the wrong magnetic order, or give one to a crystal that really has none."], "values": {"is_altermagnet": false, "largest_spin_moment_within_a_sphere_μB": 0.57}, "structure": {"cell": {"a": 3.821, "c": 18.583}, "sites": [["Ca", "2a", 0, 0, 0], ["Ca", "4e", 0, 0, 0.1669], ["Cu", "4e", 0, 0, 0.4168], ["O", "8g", 0, 0.5, 0.086], ["F", "4e", 0, 0, 0.2875]], "relaxed_in": "r²SCAN+U (U = 3 eV on Cu)", "starting_structure": "a calculated one from the Open Quantum Materials Database"}, "ground_state": {"method": "r²SCAN+U", "program": "dft", "energy_above_hull_meV_per_atom": 69, "magnetic_order": "antiferromagnetic"}, "notes_on_the_results": {"notes": ["In the calculated order, spins are opposed in all of the Cu–Cu pairs at 3.09 Å and in all at 3.82 Å. The real crystal's pattern can be another.", "It isn't an altermagnet, since a translation takes one spin's atoms to the other's, which makes the two spins' bands the same at every k-point. None of the orders that were searched is one."]}}